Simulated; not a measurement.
{"formula": "Mg4Pd5Sn", "space_group": "P4/mmm", "property": "orbital make-up of the electronic states", "method": {"name": "r²SCAN, with Löwdin's projections of the states", "program": "our DFT code", "known_error": "In our tests on 61 crystals, our DFT code and VASP agreed within 0.05 eV on a centre and 1 point on a share nine times in ten, but another choice of orbitals often changes a share by 10 to 60% of itself, and typically moves a centre by 0.1 eV, or by 0.3 for an early metal's d and 0.7 for a metal's p."}, "notes": ["Our DFT code projects the states on free atoms' orbitals, made orthogonal by Löwdin's method, and our own script averages over energy, so counts and shares are approximate.", "A shell's centre is the mean energy of the middle 80% of its filled states, over all its element's atoms, and its marks are the means around their 10% and 90% points. Its count includes its share of the bonds, so a formally empty shell has one too.", "Energies are from the Fermi level, and states are counted down to −12 eV, or −17 for Sn 5s and Sn 5p. A shell may have gaps between its marks, so its centre is a mean and needn't be a level. Weight in a distant band can pull a mark far out, and the centre too.", "Densities of states are of both spins, and are converged to about 5%, except beside narrow peaks and in dips. Those at the Fermi level are averaged over about 0.1 eV, so beside a steep edge they take in its tail.", "These states are calculated without spin–orbit coupling, which would split Sn 5p."], "caution": "Some of these results are doubtful; see the notes after them.", "values": {"filled_shells": {"Pd 4d": {"electrons_per_atom": 9.6, "centre_eV": -3.23, "lower_mark_eV": -4.5, "upper_mark_eV": -2.0}, "Sn 5s": {"electrons_per_atom": 1.4, "centre_eV": -7.91, "lower_mark_eV": -10.6, "upper_mark_eV": -1.2}, "Sn 5p": {"electrons_per_atom": 2.8, "centre_eV": -4.06, "lower_mark_eV": -7.6, "upper_mark_eV": -0.6}}, "states_at_the_fermi_level_per_eV_per_atom": 0.36, "mean_states_per_eV_per_atom_in_ranges_from_the_fermi_level": {"−1.5 to 0 eV": 0.32, "−0.3 to 0 eV": 0.39, "0 to 0.3 eV": 0.34, "0 to 1.5 eV": 0.31}, "shares_at_the_fermi_level_percent": {"Pd 4d": 27, "Sn 5p": 12, "Sn 5s": 5, "the rest": 56}, "states_at_the_fermi_level_per_eV_per_atom_of_its_element": {"Pd 4d": 0.19, "Sn 5s": 0.19, "Sn 5p": 0.42}}, "structure": {"cell": {"a": 3.21, "c": 15.758}, "sites": [["Mg", "2g", 0, 0, 0.0978], ["Mg", "2g", 0, 0, 0.2932], ["Pd", "1c", 0.5, 0.5, 0], ["Pd", "2h", 0.5, 0.5, 0.1948], ["Pd", "2h", 0.5, 0.5, 0.394], ["Sn", "1b", 0, 0, 0.5]], "relaxed_in": "r²SCAN", "starting_structure": "a calculated one from the Alexandria database"}, "ground_state": {"method": "r²SCAN", "program": "our DFT code", "energy_above_hull_meV_per_atom": 55, "magnetic_order": "none"}, "notes_on_the_results": {"notes": ["Within 1.5 eV of the Fermi level the density of states, per eV and atom and averaged over about 0.1 eV, is highest (0.41) at −0.35 eV. Within 1.5 eV of the Fermi level it is lowest (0.21) at −0.95 eV.", "The rest of the states lies in shells that aren't named, such as most elements' outer s, or in no orbital, as between the atoms. At the Fermi level it is so large that the named shells are a poor description. Most metals' empty p shells aren't projected on, so their neighbours' counts and shares take in part of that weight."]}, "run_times": {"this_property": ["Our DFT code, r²SCAN single point with density of states (10 atoms, 363 k-points, 2,000-point k-mesh for the density of states): 16 s on 16 vCPUs (AMD EPYC)."]}}